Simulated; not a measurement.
{"formula": "V2WGe6", "space_group": "C222", "property": "relaxed structure and formation energy", "method": {"name": "r²SCAN", "program": "dft", "known_error": "On magnetic metals in our tests, it missed measured formation enthalpies by 0.08 eV per atom and volumes by 2% on average. Its competing phases and elements may have used any of our builds. Put on one zero, their energies agreed within 0.13 meV per atom in nine of ten, but about one magnetic run in fifty ended in another state."}, "notes": ["A learned potential took the relaxation's first steps, and DFT finished it. No distortion of lower symmetry was looked for, except any that an order of spins or orbitals brings, so the crystal may be unstable against one.", "The values with spin–orbit coupling rest on a further run, with no atom moved and the spins started along c. All the others leave it out.", "The hull is built from a list of measured and predicted phases of these elements, in the same method. Most of those were relaxed by a learned potential and then loosely by DFT, which in a few left the potential's cell as it was.", "In our tests the cohesive energies of 22 transition metals missed by 0.4 eV per atom on average, and a compound carries its elements' errors in proportion.", "The states at the Fermi level are averaged over about 0.1 eV.", "A label such as Ge1 counts that element's sites, in the structure's order.", "The formation energy is relative to bcc V, bcc W and diamond Ge.", "Our list of phases has no other structure of this formula, so none was compared.", "r²SCAN can give a metal moments that are too large, or that the real one lacks, and can choose the wrong order."], "values": {"formation_energy_eV_per_atom": -0.036, "energy_above_hull_meV_per_atom": 114, "cohesive_energy_eV_per_atom": 4.55, "band_gap_eV": 0.0, "states_at_fermi_level_per_eV_per_atom": 0.25, "unenhanced_sommerfeld_coefficient_mJ_per_K2_per_mol_of_atoms": 0.58, "density_g_per_cm3": 9.03, "volume_Å3_per_atom": 14.73, "magnetic_order": "antiferromagnetic", "kind_of_order_is_decided_in_this_method": true, "net_moment_μB_per_formula_unit": 0.0, "formation_energy_with_spin_orbit_eV_per_atom": -0.028, "band_gap_with_spin_orbit_eV": 0.0, "states_at_fermi_level_with_spin_orbit_per_eV_per_atom": 0.25, "dimensions_of_bonding": 3, "is_polar": false, "nearest_neighbours_Å": {"Ge–Ge": 2.57, "V–Ge": 2.6, "W–Ge": 2.64}, "neighbours": {"V": "10 Ge at 2.60 to 2.80 Å, 2 W at 3.25 Å and 2 V at 3.28 Å", "W": "10 Ge (4 at 2.64, 2 at 2.76 and 4 at 2.78 Å) and 4 V at 3.25 Å", "Ge1": "2 V at 2.60 Å, 5 Ge (2 at 2.61, 2 at 2.77 and 1 at 2.79 Å) and 3 W (1 at 2.76 and 2 at 2.78 Å)", "Ge2": "5 Ge at 2.57 to 2.84 Å, 4 V at 2.60 to 2.80 Å and 1 W at 2.64 Å"}, "lowest_mixture_of_other_formulas": [{"formula": "Ge", "share_of_atoms": 0.533}, {"formula": "V5Ge3", "space_group": "I4/mcm", "share_of_atoms": 0.356, "formation_energy_eV_per_atom": -0.422, "structure_is_from": "the Materials Project"}, {"formula": "W", "share_of_atoms": 0.111}], "energy_above_that_mixture_meV_per_atom": 114}, "structure": {"cell": {"a": 4.82, "b": 8.317, "c": 6.615}, "sites": [["V", "4k", 0.25, 0.25, 0.6683], ["W", "2a", 0, 0, 0], ["Ge", "4g", 0, 0.3324, 0], ["Ge", "8l", 0.2438, 0.4162, 0.3364]], "relaxed_in": "r²SCAN", "before_relaxation": {"source": "a calculated one from the Alexandria database", "space_group": "C222", "cell": {"a": 4.847, "b": 8.387, "c": 6.651}, "sites": [["V", "4k", 0.25, 0.25, 0.6677], ["W", "2a", 0, 0, 0], ["Ge", "4g", 0, 0.3327, 0], ["Ge", "8l", 0.2462, 0.4155, 0.3369]]}}, "notes_on_the_results": {"notes": ["It has no gap, as the valence and conduction bands overlap, by at least 0.54 eV.", "With spin–orbit coupling it has no gap, as the valence and conduction bands overlap by at least 0.55 eV. Without it there is none, as they overlap by at least 0.54 eV. The two overlaps come from different k-points, so a change in them needn't all be the coupling's."]}, "run_times": {"relaxation_and_ground_state": ["The learned potential PET-OMat, first guess at the structure, which DFT may not use (9 atoms): 8 s on 4 vCPUs (AMD EPYC).", "r²SCAN single point, 5 runs (9 atoms): from 14 s (72 k-points, spin-polarised) to 28 s (288 k-points, spin-polarised, light settings) on 4 vCPUs (AMD EPYC), summing to 1.7 min.", "r²SCAN single point, 8 runs (spin-polarised): from 16 s (18 atoms, 120 k-points, light settings) to 45 s (18 atoms, 350 k-points) on 16 vCPUs (AMD EPYC), summing to 3.2 min.", "r²SCAN relaxation, 5 runs: from 12 s (9 atoms, 288 k-points, 5 steps) to 46 s (18 atoms, 144 k-points, spin-polarised, 4 steps) on 16 vCPUs (AMD EPYC), summing to 2.7 min.", "r²SCAN single point (9 atoms, 240 k-points, spin-polarised, light settings): 4.9 min on 4 vCPUs (AMD EPYC).", "r²SCAN single point (18 atoms, 120 k-points, spin-polarised, light settings): 47 s on 16 vCPUs (AMD EPYC).", "r²SCAN single point with band energies, 3 runs (18 atoms, 350 k-points, spin-polarised): from 45 s (bands at 7 k-points) to 92 s (bands at 176 k-points) on 16 vCPUs (AMD EPYC), summing to 3.3 min.", "r²SCAN single point with density of states (18 atoms, 90 k-points, 720-point k-mesh for the density of states, spin-polarised): 47 s on 16 vCPUs (AMD EPYC).", "r²SCAN+SOC single point with density of states (18 atoms, 90 k-points, 720-point k-mesh for the density of states): 2.7 min on 16 vCPUs (AMD EPYC).", "r²SCAN+SOC single point with band energies (18 atoms, 90 k-points, bands at 14 k-points): 75 s on 16 vCPUs (AMD EPYC).", "Together these used 4.3 vCPU-hours."]}}